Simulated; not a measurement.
{"formula": "IO2F", "space_group": "P2_12_12_1", "property": "Raman spectrum", "method": {"name": "harmonic modes at Γ, from force constants by displacements in r²SCAN+rVV10, and Born charges and Raman tensors by perturbation theory in r²SCAN, with Placzek's formula for a powder's areas at 532 nm and 300 K, off resonance", "program": "The DFT code, with our own scripts for the modes, their symmetries and their areas", "known_error": "In our tests on 40 insulators, half of 110 measured Raman lines were met within 1.4%, and nine in ten within 7%; the line of largest area was the one that is measured strongest in 8 of 10 crystals (whose spectra we took from memory), and no efficiency was set against a measured one."}, "notes": ["Strongest means of largest area. Widths aren't calculated, and a narrow line may stand taller.", "Only a few kinds of bond are examined in naming a mode's motion, so it may also stretch others.", "Stability away from Γ wasn't calculated.", "The values leave out spin–orbit coupling.", "The remaining notes are on the crystal's structure and ground state.", "The gap of a halide in r²SCAN+rVV10 is typically 25 to 35% too narrow, by our tests.", "With spin–orbit coupling a gap in r²SCAN+rVV10 is usually too narrow, so it needn't be nearer the real one than the gap without."], "values": {"lines_allowed_by_symmetry": 45, "strongest_line_cm-1": 773, "strongest_line_percent_of_area": 29, "strongest_line_efficiency_1e-9_per_cm_per_sr": 1500, "total_efficiency_1e-9_per_cm_per_sr": 5200, "lines": [{"frequency_cm-1": 70, "symmetry": "A", "area_percent_of_strongest": 11, "kinetic_energy_and_motion": "I 80%"}, {"frequency_cm-1": 71, "symmetry": "B1", "area_percent_of_strongest": 14, "kinetic_energy_and_motion": "I 76%"}, {"frequency_cm-1": 94, "symmetry": "A", "area_percent_of_strongest": 1, "kinetic_energy_and_motion": "I 47%, F 36%, O 17%"}, {"frequency_cm-1": 116, "symmetry": "B2", "area_percent_of_strongest": 3, "kinetic_energy_and_motion": "F 38%, I 33%, O 29%"}, {"frequency_cm-1": 125, "symmetry": "B1", "area_percent_of_strongest": "<1", "kinetic_energy_and_motion": "F 53%, I 26%, O 21%"}, {"frequency_cm-1": 125, "symmetry": "A", "area_percent_of_strongest": 3, "kinetic_energy_and_motion": "F 36%, I 34%, O 31%"}, {"frequency_cm-1": 129, "symmetry": "B3", "area_percent_of_strongest": 2, "kinetic_energy_and_motion": "I 40%, F 34%, O 25%"}, {"frequency_cm-1": 131, "symmetry": "B3", "area_percent_of_strongest": 2, "kinetic_energy_and_motion": "F 53%, I 39%"}, {"frequency_cm-1": 134, "symmetry": "B2", "area_percent_of_strongest": 14, "kinetic_energy_and_motion": "I 60%, F 22%, O 18%"}, {"frequency_cm-1": 137, "symmetry": "A", "area_percent_of_strongest": 4, "kinetic_energy_and_motion": "O 78%"}, {"frequency_cm-1": 148, "symmetry": "B1", "area_percent_of_strongest": 1, "kinetic_energy_and_motion": "O 42%, F 40%, I 17%"}, {"frequency_cm-1": 151, "symmetry": "B3", "area_percent_of_strongest": 2, "kinetic_energy_and_motion": "F 49%, O 42%"}, {"frequency_cm-1": 157, "symmetry": "B2", "area_percent_of_strongest": 4, "kinetic_energy_and_motion": "O 58%, I 29%"}, {"frequency_cm-1": 187, "symmetry": "B1", "area_percent_of_strongest": "<1", "kinetic_energy_and_motion": "O 51%, F 26%, I 24%"}, {"frequency_cm-1": 188, "symmetry": "B3", "area_percent_of_strongest": "<1", "kinetic_energy_and_motion": "I 51%, O 37%"}, {"frequency_cm-1": 189, "symmetry": "A", "area_percent_of_strongest": "<1", "kinetic_energy_and_motion": "I 46%, O 30%, F 24%"}, {"frequency_cm-1": 200, "symmetry": "A", "area_percent_of_strongest": 4, "kinetic_energy_and_motion": "F 39%, O 34%, I 27%"}, {"frequency_cm-1": 212, "symmetry": "B2", "area_percent_of_strongest": "<1", "kinetic_energy_and_motion": "F 60%, O 31%"}, {"frequency_cm-1": 220, "symmetry": "B2", "area_percent_of_strongest": 2, "kinetic_energy_and_motion": "F 44%, I 32%, O 24%"}, {"frequency_cm-1": 222, "symmetry": "B1", "area_percent_of_strongest": "<1", "kinetic_energy_and_motion": "F 38%, O 31%, I 30%"}, {"frequency_cm-1": 236, "symmetry": "B3", "area_percent_of_strongest": 2, "kinetic_energy_and_motion": "O 55%, I 27%, F 18%"}, {"frequency_cm-1": 247, "symmetry": "A", "area_percent_of_strongest": 4, "kinetic_energy_and_motion": "O 64%, F 29%"}, {"frequency_cm-1": 249, "symmetry": "B2", "area_percent_of_strongest": 1, "kinetic_energy_and_motion": "O 75%, I 15%"}, {"frequency_cm-1": 292, "symmetry": "B3", "area_percent_of_strongest": 3, "kinetic_energy_and_motion": "O 75%"}, {"frequency_cm-1": 322, "symmetry": "A", "area_percent_of_strongest": 13, "kinetic_energy_and_motion": "O 83%"}, {"frequency_cm-1": 327, "symmetry": "B1", "area_percent_of_strongest": 3, "kinetic_energy_and_motion": "O 73%"}, {"frequency_cm-1": 335, "symmetry": "A", "area_percent_of_strongest": 8, "kinetic_energy_and_motion": "O 77%, F 16%"}, {"frequency_cm-1": 344, "symmetry": "B2", "area_percent_of_strongest": 1, "kinetic_energy_and_motion": "O 81%"}, {"frequency_cm-1": 345, "symmetry": "B3", "area_percent_of_strongest": 3, "kinetic_energy_and_motion": "O 66%, F 22%"}, {"frequency_cm-1": 350, "symmetry": "B1", "area_percent_of_strongest": 1, "kinetic_energy_and_motion": "O 76%"}, {"frequency_cm-1": 370, "symmetry": "B3", "area_percent_of_strongest": 2, "kinetic_energy_and_motion": "O 92%"}, {"frequency_cm-1": 377, "symmetry": "B2", "area_percent_of_strongest": 4, "kinetic_energy_and_motion": "O 86%"}, {"frequency_cm-1": 409, "symmetry": "B1", "area_percent_of_strongest": "<1", "kinetic_energy_and_motion": "O 95%"}, {"frequency_cm-1": 499, "symmetry": "B1", "area_percent_of_strongest": 8, "kinetic_energy_and_motion": "F 87%"}, {"frequency_cm-1": 513, "symmetry": "B2", "area_percent_of_strongest": 2, "kinetic_energy_and_motion": "F 81%"}, {"frequency_cm-1": 515, "symmetry": "A", "area_percent_of_strongest": 50, "kinetic_energy_and_motion": "F 86%"}, {"frequency_cm-1": 531, "symmetry": "B3", "area_percent_of_strongest": 3, "kinetic_energy_and_motion": "F 81%"}, {"frequency_cm-1": 645, "symmetry": "A", "area_percent_of_strongest": 50, "kinetic_energy_and_motion": "O 86%; stretches I–O"}, {"frequency_cm-1": 647, "symmetry": "B2", "area_percent_of_strongest": 3, "kinetic_energy_and_motion": "O 82%; stretches I–O"}, {"frequency_cm-1": 690, "symmetry": "B1", "area_percent_of_strongest": 5, "kinetic_energy_and_motion": "O 87%; stretches I–O"}, {"frequency_cm-1": 757, "symmetry": "B3", "area_percent_of_strongest": 4, "kinetic_energy_and_motion": "O 86%; stretches I–O"}, {"frequency_cm-1": 773, "symmetry": "A", "area_percent_of_strongest": 100, "kinetic_energy_and_motion": "O 90%; stretches I–O"}, {"frequency_cm-1": 799, "symmetry": "B3", "area_percent_of_strongest": 1, "kinetic_energy_and_motion": "O 89%; stretches I–O"}, {"frequency_cm-1": 816, "symmetry": "B1", "area_percent_of_strongest": 1, "kinetic_energy_and_motion": "O 91%; stretches I–O"}, {"frequency_cm-1": 849, "symmetry": "B2", "area_percent_of_strongest": 3, "kinetic_energy_and_motion": "O 89%; stretches I–O"}], "optical_modes_by_where_symmetry_allows_them": {"Raman": "12A", "Raman and infrared": "11B1 + 11B2 + 11B3"}, "mean_electronic_permittivity": 4.11}, "structure": {"cell": {"a": 5.341, "b": 5.613, "c": 7.572}, "sites": [["I", "4a", 0.2092, 0.1071, 0.1677], ["O", "4a", 0.0696, 0.4479, 0.2567], ["O", "4a", 0.1031, 0.1682, 0.9488], ["F", "4a", 0.1313, 0.1793, 0.5808]], "relaxed_in": "r²SCAN+rVV10", "starting_structure": "a measured one from the Crystallography Open Database"}, "ground_state": {"method": "r²SCAN+rVV10", "program": "dft", "energy_above_hull_meV_per_atom": 0, "magnetic_order": "none"}, "notes_on_the_results": {"notes": ["In the vibration at 773 cm⁻¹, with the largest move of an atom taken as 0.1 Å, the first-order changes of length include 0.00 to +0.11 Å for I–O (1.78 to 1.83 Å long, and changing most at 1.78).", "For the three strongest lines, the sites with at least 15% of the kinetic energy are: O2 (90%) in the A line at 773 cm⁻¹; F (86%) in the A line at 515 cm⁻¹; O1 (86%) in the A line at 645 cm⁻¹. An element's sites are numbered in the structure's order.", "Polar modes are given at their transverse frequencies, with only the Raman area that is scattered within about 15 cm⁻¹ of those. Their longitudinal and oblique waves scatter at other frequencies, up to 856 cm⁻¹, and are left out of the lines, the total and the shares.", "The remaining notes are on the crystal's structure and ground state.", "An estimate puts this formula's other structure higher. It rests on a stored DFT result in the DFT code's r²SCAN, shifted by a fit to the scale of the DFT code's r²SCAN+rVV10. Only the shift depends on a structure that a learned potential relaxed."]}, "run_times": {"this_property": ["r²SCAN+rVV10 finite-difference Γ-point phonons with their ground state (16 atoms, 36 k-points): 71 s on 16 vCPUs (AMD EPYC).", "r²SCAN DFPT permittivity and Born charges with their ground state (16 atoms, 36 k-points, further k-points of its own for the field's response): 16 s on 16 vCPUs (AMD EPYC).", "r²SCAN DFPT Raman tensors and χ⁽²⁾ with their ground state (16 atoms, 18 k-points, 48-point k-mesh for the density and further k-points of its own for the field's response): 42 s on 16 vCPUs (AMD EPYC).", "Together these used 34 vCPU-minutes."]}}